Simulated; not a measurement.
{"formula": "C13H21ClO4", "space_group": "P-1", "property": "orbital make-up of the electronic states", "method": {"name": "r²SCAN+rVV10, with Löwdin's projections of the states", "program": "our DFT code", "known_error": "In our tests on 61 crystals, our DFT code and VASP agreed within 0.05 eV on a centre and 1 point on a share nine times in ten, but another choice of orbitals often changes a share by 10 to 60% of itself, and typically moves a centre by 0.1 eV, or by 0.3 for an early metal's d and 0.7 for a metal's p."}, "notes": ["Our DFT code projects the states on free atoms' orbitals, made orthogonal by Löwdin's method, and our own script averages over energy, so counts and shares are approximate.", "A shell's centre is the mean energy of the middle 80% of its filled states, over all its element's atoms, and its marks are the means around their 10% and 90% points. Its count includes its share of the bonds, so a formally empty shell has one too.", "What a shell has below the lowest energy that is counted, as in the 2s bands of N, O and F, is left out, so its count can be short.", "Energies are from the valence-band top, and states are counted down to −12 eV. A shell may have gaps between its marks, so its centre is a mean and needn't be a level. Weight in a distant band can pull a mark far out, and the centre too.", "The shares of the highest filled and the lowest empty state are means over any states that are degenerate with them. Those within 0.3 eV can differ, since a flatter band nearby can outweigh that state.", "The rest of the states lies in shells that aren't named, such as most elements' outer s, or in no orbital, as between the atoms.", "The remaining notes are on the crystal's structure and ground state.", "In a crystal of molecules, the gap in r²SCAN+rVV10 was typically 35 to 45% narrower than by G₀W₀ in our tests."], "values": {"filled_shells": {"C 2p": {"electrons_per_atom": 2.8, "centre_eV": -4.59, "lower_mark_eV": -8.4, "upper_mark_eV": -2.0}, "H 1s": {"electrons_per_atom": 0.7, "centre_eV": -4.74, "lower_mark_eV": -9.7, "upper_mark_eV": -2.2}, "O 2p": {"electrons_per_atom": 4.6, "centre_eV": -3.6, "lower_mark_eV": -7.7, "upper_mark_eV": -0.5}, "Cl 3p": {"electrons_per_atom": 5.2, "centre_eV": -2.19, "lower_mark_eV": -5.4, "upper_mark_eV": -1.3}}, "shares_within_0.3_eV_of_the_valence_band_top_percent": {"O 2p": 63, "C 2p": 29, "H 1s": 3, "Cl 3p": 1, "the rest": 4}, "shares_within_0.3_eV_of_the_conduction_band_bottom_percent": {"C 2p": 56, "O 2p": 29, "H 1s": 8, "the rest": 7}, "shares_of_the_highest_filled_state_percent": {"O 2p": 61, "C 2p": 31, "H 1s": 3, "Cl 3p": 2, "the rest": 4}, "shares_of_the_lowest_empty_state_percent": {"C 2p": 55, "O 2p": 28, "H 1s": 8, "Cl 3p": 1, "the rest": 8}}, "structure": {"cell": {"a": 8.529, "b": 8.445, "c": 9.786, "alpha": 101.96, "beta": 102.9, "gamma": 97.78}, "sites": [["C", "2i", 0.0112, 0.4968, 0.3079], ["C", "2i", 0.0577, 0.3812, 0.1911], ["C", "2i", 0.1189, 0.987, 0.7116], ["C", "2i", 0.1883, 0.335, 0.6846], ["C", "2i", 0.2837, 0.0708, 0.7007], ["C", "2i", 0.3184, 0.3015, 0.9304], ["C", "2i", 0.3188, 0.2617, 0.771], ["C", "2i", 0.375, 0.7391, 0.1834], ["C", "2i", 0.3918, 0.8092, 0.7322], ["C", "2i", 0.4134, 0.9242, 0.2438], ["C", "2i", 0.419, 0.7266, 0.5908], ["C", "2i", 0.4259, -0.0031, 0.7784], ["C", "2i", 0.4845, 0.3399, 0.7519], ["H", "2i", 0.0218, 0.0505, 0.6704], ["H", "2i", 0.0492, 0.7104, 0.8759], ["H", "2i", 0.0482, 0.5683, 0.6266], ["H", "2i", 0.088, 0.8603, 0.6458], ["H", "2i", 0.1156, 0.5878, 0.3803], ["H", "2i", 0.1086, 0.4474, 0.1214], ["H", "2i", 0.1193, 0.9843, 0.8226], ["H", "2i", 0.1493, 0.317, 0.2403], ["H", "2i", 0.2027, 0.2472, 0.9466], ["H", "2i", 0.2314, 0.1231, 0.5131], ["H", "2i", 0.2627, 0.6886, 0.2081], ["H", "2i", 0.3353, 0.4347, 0.9698], ["H", "2i", 0.3506, 0.7127, 0.0656], ["H", "2i", 0.367, 0.7855, 0.5066], ["H", "2i", 0.3676, 0.5952, 0.563], ["H", "2i", 0.417, 0.2595, 0.9962], ["H", "2i", 0.4131, 0.9576, 0.3574], ["H", "2i", 0.4307, 0.0269, 0.8935], ["H", "2i", 0.449, 0.2563, 0.399], ["H", "2i", 0.4738, 0.3269, 0.637], ["H", "2i", 0.4901, 0.5281, 0.1973], ["O", "2i", 0.1034, 0.415, 0.7635], ["O", "2i", 0.1651, 0.3216, 0.5542], ["O", "2i", 0.2867, 0.0421, 0.5521], ["O", "2i", 0.3445, 0.7298, 0.8108], ["Cl", "2i", 0.2465, 0.0109, 0.153]], "relaxed_in": "r²SCAN+rVV10", "starting_structure": "a measured one from the Crystallography Open Database"}, "ground_state": {"method": "r²SCAN+rVV10", "program": "our DFT code", "energy_above_hull_meV_per_atom": 139, "magnetic_order": "none"}, "notes_on_the_results": {"notes": ["The remaining notes are on the crystal's structure and ground state.", "Its volume ends 7% smaller than in the measured structure from which it began. The calculation leaves out thermal and zero-point expansion."]}, "run_times": {"this_property": ["Our DFT code, r²SCAN+rVV10 single point with density of states (78 atoms, 3×3×3 k-mesh, 294-point k-mesh for the density of states): 4.3 min on 16 vCPUs (Intel Xeon)."]}}